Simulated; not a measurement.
{"material": "amorphous Si₆₅N₂₄H₁₁ at 2.355 g/cm³", "family": "covalent amorphous films", "design": {"base": "Si", "second": "N", "second_percent": 24, "third": "H", "third_percent": 11, "fourth": null, "fourth_percent": 0, "packing": 94}, "nominal_atomic_percent": {"H": 11.0, "N": 24.0, "Si": 65.0}, "method": "One cell of this glass, which learned potentials quenched from the melt and DFT then relaxed. One cell's values scatter about the glass's. Springs hindered gas molecules from forming while it was hot, and where there is Si they also hinder any O from bonding to C or H. The density is an input. So fast a quench leaves far more dangling bonds than a real film has, and the composition may really crystallise or unmix. VASP then calculated the cells in r²SCAN+rVV10 at one k-point, without spin. A cell counts as relaxed if no force is over 0.15 eV/Å. A learned potential proposes how the ions follow a strain or a field, and directions in which it slides are pinned. That can leave one cell's modulus a fifth too high. The moduli are Voigt's averages, an upper bound. Neighbours are counted within 0.4 Å of the sum of their covalent radii but not across four-membered rings, and their means are over the atoms other than hydrogen. The mean bond length averages each kind of bond's median, and leaves out bonds to hydrogen. The formation energy is from the elements' crystals and molecules, whose runs had their own cutoff and k-meshes, with no correction. The electrons' responses are plain r²SCAN's. The spectrum is of independent electrons on a finer mesh, with the empty bands raised by HSE06's shift. The index is at 633 nm, from ε∞ in a finite field, with that spectrum's dispersion. A defect's absorption can pull a cell's index below √ε∞.", "check_against_measurements": {"summary": "Against measurements on deposited films, at their measured densities, this method's mean error, and its root-mean-square error in a change, were: Young's modulus 15% high and 31% (9 cases, and 4 with no value); index 31% high and 76% (10 cases, and 7 with no value); dielectric constant κ 4% low and 23% (13 cases, and 1 with no value). Over amorphous materials of all sorts, they were 1% high and 2% for 50 bond lengths, and 1% high and 13% for 53 coordination numbers. The index did no better than predicting no change. No formation energy or thermal conductivity was compared.", "properties": {"Young's modulus": {"bar": "missed, with an error in a change of 31%, against a bar of 22% and 143% for predicting no change", "least_change_taken_as_resolved": "37%"}, "dielectric constant κ": {"bar": "missed, with an error in a change of 23%, against a bar of 15% and 40% for predicting no change", "least_change_taken_as_resolved": "27%"}, "mean bond length": {"bar": "missed, with an error in a change of 2.7% among films, against a bar of 2% and 22% for predicting no change", "least_change_taken_as_resolved": "4%"}, "mean coordination number": {"bar": "missed, with an error in a change of 13% (15% among films), against a bar of 10% and 69% for predicting no change", "least_change_taken_as_resolved": "17%"}}, "failed": {"refractive index": "an error in a change of 76%, against a bar of 3.5% and 18% for predicting no change"}}, "atoms_in_the_cell": {"H": 12, "N": 26, "Si": 71}, "density_g_per_cm3": 2.355, "youngs_modulus_gpa": 119.646, "mean_coordination": 3.711, "mean_bond_length_angstrom": 2.094, "formation_energy_ev_per_atom": -0.247, "pressure_gpa": -1.14, "bulk_modulus_gpa": 81.575, "shear_modulus_gpa": 47.647, "failures": [], "structure_from_the_learned_potential": {"cubic_cell_side_angstrom": 11.867, "positions_angstrom": {"H": [[9.187, 2.115, 9.317], [9.002, 8.373, 7.154], [10.389, 10.204, 7.235], [8.469, 3.908, 8.411], [9.116, 1.527, 3.183], [0.316, 2.935, 3.211], [8.316, 6.085, 8.339], [4.741, 6.762, 3.313], [11.564, 3.194, 5.693], [6.68, 7.196, 8.113], [8.673, 1.152, 5.353], [9.048, 10.348, 3.752]], "N": [[6.693, 2.104, 8.446], [8.662, 0.099, 7.743], [6.656, 10.357, 8.538], [6.814, 9.749, 11.525], [11.507, 5.978, 0.047], [4.687, 9.574, 6.693], [4.451, 0.094, 8.332], [0.251, 3.163, 10.94], [9.064, 9.841, 9.869], [6.516, 7.006, 11.011], [7.083, 4.933, 0.816], [6.977, 7.702, 1.775], [6.997, 5.469, 3.588], [6.371, 0.429, 6.353], [6.434, 4.438, 9.954], [7.723, 0.334, 10.476], [5.911, 7.205, 5.653], [6.872, 2.951, 5.051], [4.608, 2.511, 6.688], [4.701, 4.788, 5.012], [6.303, 4.729, 7.179], [7.043, 0.178, 3.681], [9.274, 6.024, 1.875], [8.977, 5.392, 10.807], [7.317, 9.881, 5.729], [9.115, 7.888, 11.764]], "Si": [[11.249, 10.628, 2.686], [7.376, 8.157, 0.115], [0.621, 8.837, 1.731], [8.224, 1.043, 0.191], [11.524, 4.671, 5.979], [0.815, 7.315, 11.782], [4.928, 10.234, 8.302], [2.667, 0.91, 11.239], [11.443, 5.226, 8.251], [11.336, 9.161, 4.859], [5.449, 1.273, 7.519], [1.108, 10.412, 6.131], [2.976, 4.614, 8.763], [4.745, 6.883, 10.864], [7.416, 3.217, 1.112], [9.784, 6.283, 0.244], [11.211, 3.754, 2.428], [3.608, 6.78, 8.156], [1.555, 10.254, 8.752], [1.431, 5.848, 4.873], [5.798, 10.518, 0.913], [10.343, 11.668, 7.468], [3.074, 0.288, 2.968], [10.514, 10.536, 10.621], [2.998, 3.193, 6.871], [10.461, 0.092, 0.685], [3.169, 9.352, 5.788], [0.305, 1.403, 11.238], [5.619, 3.7, 5.968], [6.277, 9.05, 2.673], [2.138, 7.354, 6.493], [4.71, 4.499, 10.285], [2.901, 8.961, 1.777], [11.743, 0.084, 9.297], [8.084, 1.202, 9.001], [0.859, 3.63, 9.339], [10.454, 5.871, 3.166], [2.848, 0.346, 8.969], [7.008, 3.81, 8.479], [3.065, 4.194, 4.758], [3.638, 8.684, 9.589], [9.483, 6.038, 9.24], [10.096, 7.774, 6.35], [9.677, 8.255, 10.146], [2.58, 4.376, 1.156], [6.678, 0.486, 1.986], [7.228, 1.238, 5.074], [5.372, 2.38, 1.772], [7.337, 11.039, 7.068], [1.395, 1.807, 7.778], [7.603, 10.415, 4.056], [3.968, 2.875, 11.799], [5.844, 8.936, 5.575], [9.082, 2.939, 2.728], [0.303, 4.338, 0.394], [7.955, 4.172, 4.355], [5.777, 6.417, 7.25], [3.469, 11.068, 0.825], [4.083, 9.825, 3.666], [7.265, 5.423, 11.055], [0.146, 0.746, 6.023], [9.556, 5.655, 5.308], [0.23, 8.635, 9.918], [0.959, 11.793, 3.959], [0.157, 7.452, 7.789], [7.541, 6.059, 2.076], [5.566, 6.107, 4.333], [3.051, 6.769, 0.69], [3.318, 2.749, 2.889], [7.497, 10.517, 10.102], [0.29, 7.403, 3.512]]}}, "structure_relaxed_by_dft": {"cubic_cell_side_angstrom": 11.867, "positions_angstrom": {"H": [[9.193, 2.106, 9.364], [8.976, 8.312, 7.143], [10.362, 10.203, 7.229], [8.484, 3.893, 8.423], [9.19, 1.496, 3.163], [0.339, 2.884, 3.228], [8.337, 6.11, 8.309], [4.768, 6.785, 3.324], [11.542, 3.159, 5.681], [6.672, 7.162, 8.167], [8.703, 1.172, 5.367], [9.262, 10.858, 4.166]], "N": [[6.693, 2.085, 8.456], [8.676, 0.101, 7.757], [6.649, 10.336, 8.526], [6.803, 9.738, 11.61], [11.507, 5.916, 0.02], [4.77, 9.556, 6.506], [4.44, 0.033, 8.251], [0.249, 3.138, 10.933], [8.989, 9.799, 9.88], [6.536, 7.016, 11.057], [7.106, 4.921, 0.819], [7.058, 7.689, 1.843], [7.006, 5.423, 3.589], [6.404, 0.415, 6.358], [6.429, 4.454, 9.951], [7.691, 0.307, 10.483], [5.995, 7.153, 5.665], [6.891, 2.958, 5.075], [4.619, 2.485, 6.678], [4.71, 4.794, 5.039], [6.301, 4.712, 7.204], [7.044, 0.211, 3.7], [9.302, 5.956, 1.876], [8.975, 5.365, 10.795], [7.426, 9.901, 5.72], [9.135, 7.848, 11.78]], "Si": [[11.171, 10.528, 2.633], [7.402, 8.148, 0.176], [0.518, 8.77, 1.653], [8.202, 1.021, 0.195], [11.505, 4.625, 5.978], [0.785, 7.281, 11.753], [4.941, 10.168, 8.176], [2.697, 0.928, 11.156], [11.437, 5.194, 8.242], [11.417, 9.147, 4.889], [5.46, 1.244, 7.505], [1.125, 10.296, 6.543], [2.983, 4.619, 8.759], [4.764, 6.925, 10.873], [7.436, 3.195, 1.08], [9.789, 6.233, 0.242], [11.247, 3.722, 2.445], [3.581, 6.779, 8.086], [1.489, 10.256, 8.94], [1.408, 5.822, 4.862], [5.789, 10.463, 1.053], [10.347, 11.684, 7.415], [2.915, 0.632, 2.71], [10.437, 10.559, 10.516], [3.02, 3.168, 6.904], [10.448, 0.028, 0.646], [3.155, 9.394, 5.814], [0.329, 1.377, 11.243], [5.628, 3.696, 5.987], [6.467, 9.026, 2.866], [2.125, 7.361, 6.425], [4.706, 4.536, 10.309], [2.766, 9.108, 1.717], [11.689, 0.155, 9.272], [8.088, 1.192, 9.016], [0.866, 3.61, 9.325], [10.487, 5.834, 3.164], [2.85, 0.306, 8.905], [7.013, 3.795, 8.494], [3.066, 4.217, 4.811], [3.674, 8.667, 9.553], [9.482, 6.003, 9.236], [10.083, 7.774, 6.31], [9.641, 8.233, 10.153], [2.582, 4.457, 1.112], [6.653, 0.486, 2.018], [7.249, 1.251, 5.094], [5.369, 2.399, 1.73], [7.373, 11.021, 7.072], [1.384, 1.774, 7.746], [7.825, 10.529, 4.096], [3.95, 2.881, 11.76], [6.007, 8.881, 5.429], [9.105, 2.912, 2.723], [0.312, 4.303, 0.398], [7.978, 4.154, 4.365], [5.781, 6.404, 7.256], [3.491, 11.142, 0.783], [2.973, 10.312, 3.727], [7.262, 5.428, 11.062], [0.275, 0.554, 5.981], [9.562, 5.639, 5.303], [0.196, 8.547, 9.87], [0.972, 11.737, 3.701], [0.144, 7.42, 7.757], [7.568, 6.028, 2.093], [5.59, 6.093, 4.34], [3.074, 6.856, 0.692], [3.379, 2.978, 2.849], [7.424, 10.489, 10.128], [0.317, 7.375, 3.501]]}}, "run_times": ["melt and quenches on learned NEPs in LAMMPS, and an anneal on PET-MAD-S 1.6, 6 runs (108 to 109 atoms): 5,968 to 6,188 s each on 4 vCPUs (AMD EPYC).", "r²SCAN+rVV10 relaxation in VASP, 6 runs (108 to 109 atoms): 316 to 1,201 s each on 16 vCPUs (AMD EPYC, Intel Xeon).", "r²SCAN response to a field in VASP, with no result, 3 runs: 60 to 137 s each on 16 vCPUs (AMD EPYC, Intel Xeon).", "r²SCAN+rVV10 elastic constants in VASP, 6 runs (108 to 109 atoms): 808 to 2,076 s each on 16 vCPUs (AMD EPYC, Intel Xeon).", "HSE06 levels in VASP, 4 runs (108 to 109 atoms): 119 to 816 s each on 16 vCPUs (AMD EPYC, Intel Xeon).", "r²SCAN optical spectrum in VASP, 4 runs (108 to 109 atoms): 570 to 617 s each on 16 vCPUs (AMD EPYC, Intel Xeon).", "r²SCAN response to a field in VASP (109 atoms): 3,581 s on 16 vCPUs (AMD EPYC).", "r²SCAN+rVV10 force constants in VASP (109 atoms): 905 s on 16 vCPUs (AMD EPYC)."]}